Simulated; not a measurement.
{"formula": "Ba2Lu2O5", "space_group": "P4/mmm", "property": "phonon spectrum", "method": {"name": "harmonic phonons by finite displacements in r²SCAN", "program": "Our DFT code for the forces and phonopy 4.13 for the interpolation, with our own scripts for the force constants and sums", "known_error": "In our tests of r²SCAN, 11 of 136 crystals with a measured structure had an imaginary mode, and in 7 crystals whose lowest mode was at 20i to 73i cm⁻¹, VASP's lay within 9 cm⁻¹ of it."}, "notes": ["The force constants are from frozen waves at 7 distinct wavevectors, on a superlattice that is at least 12 Å across.", "The LO–TO splitting is from Born charges and ε∞ found by perturbation theory in our DFT code with r²SCAN.", "The optical frequencies at Γ are without the shift of the longitudinal modes.", "The zone's boundary is listed only where a wave doubles the cell.", "The dispersion's lines are in the reciprocal axes of the conventional cell, and run from Γ up to the wave that doubles the primitive cell. A point with * is interpolated, which is least sure for the lowest branches, and can make a real mode imaginary. At ζ = 0 the longitudinal modes have their shift for that direction.", "A negative frequency is an imaginary one.", "The remaining notes are on the crystal's structure and ground state.", "The gap in r²SCAN is typically 20 to 30% too narrow, by our tests."], "caution": "Some of these results are doubtful; see the notes after them.", "values": {"has_imaginary_modes": true, "most_imaginary_frequency_cm-1": -92, "most_imaginary_at": "R", "highest_frequency_cm-1": 767, "optical_frequencies_at_gamma_cm-1": [-12, 54, 54, 86, 86, 100, 116, 116, 138, 168, 187, 187, 202, 232, 232, 238, 248, 248, 373, 468, 468, 470, 470, 724], "highest_longitudinal_frequency_at_gamma_cm-1": 767, "frequencies_at_zone_boundary_cm-1": {"R": [-92, -29, 59, 65, 71, 89, 96, 99, 108, 136, 149, 169, 170, 202, 233, 242, 251, 265, 276, 290, 344, 366, 452, 458, 570, 613, 735], "A": [-89, -89, 37, 55, 55, 99, 107, 107, 116, 117, 145, 182, 182, 184, 184, 187, 214, 214, 275, 275, 377, 415, 490, 492, 602, 659, 736], "M": [-56, -56, 23, 54, 54, 102, 104, 109, 109, 111, 149, 174, 174, 180, 180, 195, 208, 208, 279, 279, 366, 423, 488, 493, 599, 668, 731], "X": [-48, 58, 71, 79, 89, 93, 95, 99, 106, 122, 154, 164, 172, 193, 202, 202, 261, 274, 292, 294, 330, 376, 452, 459, 567, 624, 726], "Z": [36, 36, 50, 50, 68, 72, 72, 99, 110, 122, 122, 126, 180, 188, 188, 190, 233, 233, 246, 246, 361, 380, 468, 468, 470, 470, 767]}, "dispersion_cm-1": {"(ζ, 0, 0)": {"ζ = 0": [-12, 0, 0, 0, 54, 76, 86, 86, 100, 116, 123, 138, 168, 187, 188, 202, 232, 238, 248, 248, 346, 373, 468, 468, 470, 591, 724], "ζ = 1/4*": [-39, 45, 50, 66, 66, 83, 100, 101, 112, 123, 126, 148, 166, 179, 195, 211, 239, 252, 270, 283, 342, 369, 463, 468, 523, 611, 724], "ζ = 1/2": [-48, 58, 71, 79, 89, 93, 95, 99, 106, 122, 154, 164, 172, 193, 202, 202, 261, 274, 292, 294, 330, 376, 452, 459, 567, 624, 726]}, "(ζ, ζ, 0)": {"ζ = 0": [-12, 0, 0, 0, 54, 76, 86, 86, 100, 116, 123, 138, 168, 187, 188, 202, 232, 238, 248, 248, 346, 373, 468, 468, 470, 591, 724], "ζ = 1/4*": [-32, -29, 57, 66, 75, 99, 100, 106, 113, 122, 143, 159, 165, 176, 197, 208, 217, 219, 259, 325, 331, 394, 476, 481, 555, 631, 726], "ζ = 1/2": [-56, -56, 23, 54, 54, 102, 104, 109, 109, 111, 149, 174, 174, 180, 180, 195, 208, 208, 279, 279, 366, 423, 488, 493, 599, 668, 731]}, "(0, 0, ζ)": {"ζ = 0": [0, 0, 0, 54, 54, 86, 86, 100, 103, 116, 116, 140, 168, 187, 187, 202, 232, 232, 248, 248, 367, 373, 468, 468, 470, 470, 767], "ζ = 1/4*": [23, 23, 42, 53, 53, 79, 79, 104, 113, 119, 119, 124, 175, 187, 187, 197, 232, 232, 247, 247, 363, 378, 468, 468, 470, 470, 767], "ζ = 1/2": [36, 36, 50, 50, 68, 72, 72, 99, 110, 122, 122, 126, 180, 188, 188, 190, 233, 233, 246, 246, 361, 380, 468, 468, 470, 470, 767]}}, "density_of_states": {"bin_width_cm-1": 40, "percent_of_modes": [3, 11, 15, 10, 11, 9, 7, 3, 3, 3, 1, 6, 2, 1, 3, 2, 1, 0, 4, 0], "percent_imaginary": 5.4}, "mean_frequency_cm-1": null, "zero_point_energy_meV_per_atom": null, "vibrational_entropy_J_per_K_mol_atoms": null, "isochoric_heat_capacity_J_per_K_mol_atoms": null}, "structure": {"cell": {"a": 4.307, "c": 8.331}, "sites": [["Ba", "1a", 0, 0, 0], ["Ba", "1b", 0, 0, 0.5], ["Lu", "2h", 0.5, 0.5, 0.2465], ["O", "1c", 0.5, 0.5, 0], ["O", "4i", 0, 0.5, 0.2869]], "relaxed_in": "r²SCAN", "starting_structure": "a calculated one from the Open Quantum Materials Database"}, "ground_state": {"method": "r²SCAN", "program": "our DFT code", "energy_above_hull_meV_per_atom": 68, "magnetic_order": "none"}, "notes_on_the_results": {"notes": ["There are imaginary modes at 6 of the 7 wavevectors that were calculated. The lowest calculated mode is 92i cm⁻¹ at R. It has 92% of its kinetic energy on O. O moves furthest. So the crystal would distort at 0 K, unless zero-point motion prevents it. Heat can make such a structure stable, which harmonic phonons can't show.", "The sums over the modes don't count as values, since they need every mode to be real. With every imaginary mode, which is 5.4% of all, taken as a real one of the same size, the sums over the zone give a mean frequency of 239 cm⁻¹, a zero-point energy of 44.5 meV per atom, and at 298 K an entropy of 31.5 and a heat capacity of 21.6 J/(K·mol of atoms). The lowest gap in the spectrum runs from 423 to 452 cm⁻¹.", "The remaining notes are on the crystal's structure and ground state.", "Another structure of this formula, one built by analogy in space group Pbam, lies 38 meV per atom below the crystal."]}, "run_times": {"this_property": ["Our DFT code, r²SCAN single point, 11 runs (9 atoms, 144 k-points): 17 to 36 s each on 4 vCPUs (AMD EPYC), summing to 5.7 min.", "Our DFT code, r²SCAN single point, 28 runs: from 13 s (18 atoms, 72 k-points) to 51 s (36 atoms, 36 k-points) on 16 vCPUs (AMD EPYC), summing to 11 min.", "Our DFT code, r²SCAN DFPT permittivity and Born charges with their ground state (9 atoms, 100 k-points, further k-points of its own for the field's response): 13 s on 16 vCPUs (AMD EPYC).", "phonopy, phonon spectrum and thermal properties from given force constants (9 atoms): 2 s on 4 vCPUs (Intel Xeon).", "phonopy, phonon density of states from given force constants (9 atoms): 1 s on 4 vCPUs (Intel Xeon).", "phonopy, phonon dispersion from given force constants (9 atoms): 1 s on 4 vCPUs (Intel Xeon).", "Together these used 3.3 vCPU-hours."]}}